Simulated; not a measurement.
{"film": "amorphous In–Ga–Zn oxide (In:Ga:Zn = 1:3:6)", "defect": "one H in an oxygen vacancy", "method": "Plane-wave PAW DFT in VASP 6.6.1, with the potentials In_d, Ga_d_GW, Zn, O and H, at 450 eV, in a periodic amorphous cell of about 72 metal atoms, made self-consistent at the one k-point (¼, ¼, ¼). Each run begins with a rough one in PBEsol, which in a charged cell gives a BRMIX warning, as it starts from neutral atoms. Every run is a single point at a structure that r²SCAN relaxed in our DFT code, in a cell that a learned potential had quenched. A defect's structure is a minimum from a search about one site. It needn't be the lowest there, nor its charge the stable one. The cell has one defect for about 100 O, and a uniform background cancels any charge. Its O are matched to the perfect film's by the least movement, which also names any vacant site, and a distance from the defect is from the nearest of that site and its H. r²SCAN and LAK are meta-GGAs, and HSE06 is a screened hybrid. A shift is a core electron's binding energy, as XPS sees it, less its element's mean in the perfect cell. An initial-state shift has no hole, and is that of the depth of r²SCAN's 1s level, for the metals too. A shift with the hole comes from the cost in total energy of taking an electron from one atom's O 1s, In 3d, Ga 2p or Zn 2p shell and out of the cell, while the valence electrons relax, without spin, and the atoms and the other core electrons are held. That cost less the 1s level's depth is set against its mean over eight O, or two atoms of that metal, drawn at random from the perfect cell, and the difference is added to the initial-state shift. A defect's cell is aligned with the perfect one on the levels of the half of the atoms that lie furthest from the defect. The atoms described are any hydroxyl's O, the nearest metal to any H on metal and, where electrons are trapped, the nearby metal or pair of metals whose spheres gain most s electrons in r²SCAN. Beside an H, those must also match the metals that hold the electrons in our DFT code. If that leaves no O or no metal, the most changed one is added, which is that within 4 Å whose 1s level the defect moves most, up or down. In, Ga and Zn count as bonded to O within 2.65, 2.35 and 2.5 Å, and to H within 2.45, 2.2 and 2.25, and H to O within 1.3.", "film's_making": "The film is modelled by 8 cubic, periodic and stoichiometric cells of 154 atoms, with no surface and no hydrogen of their own. A learned potential cooled each from a melt, at 10 K/ps from 1,900 to 700 K, at no pressure. r²SCAN relaxed the cells to zero pressure, though a cube keeps a shear stress of about 1 GPa, and aged them: it put a vacancy (neutral, and +2) or a proton at each O, or a hydride beside each metal atom, relaxed, undid that and relaxed again, and kept any form that was over 0.04 eV lower with no O–O or metal–metal bond. A wider search can still find lower ones. A sputtered or ALD film isn't made so, and its structure may differ.", "known_errors": "An initial-state shift can have the wrong sign beside a defect: in our first 450 or so defects, r²SCAN's hole added 0.4 to 1.0 eV at a hydroxyl, and took 0.3 to 1.0 eV from a metal with trapped electrons, 0.2 ± 0.1 from a hydride's metal and 0.1 ± 0.2 from an O beside a vacancy. Beside a charged defect that was alone, with no free carriers, the shifts would be roughly 0.2 eV higher for each positive charge and lower for each negative one, which can be 100% of them, and that isn't added. The few drawn atoms leave the zero of the shifts with a hole unsure by about 0.04 eV, or 8% of a shift of 0.5 eV. In five defects' cells, a cutoff of 600 eV or four k-points moved r²SCAN's shifts by at most 0.01 eV, or 2% of their mean size. Between gases, such shifts were within about 5% of those of PySCF with all electrons, though each metal had only two or three gases. No larger cell was tried, and no second code has repeated a film.", "lab_check": "Against hydroxyls' measured O 1s shifts in eight crystalline hydroxides and oxyhydroxides, r²SCAN's were 14% (0.16 eV) off on average, mostly too small, which passes our bar of 25%. LAK's and HSE06's were 12% off. In amorphous InGaZnO₄, ZnGa₂O₄ and ZnAl₂O₄, seven separations of O 1s from a metal's line, less the same in that metal's own oxide, were 92% (0.23 eV) off in r²SCAN, which misses that bar, though the sources themselves scatter by 0.1 to 0.3 eV. The shifts of metal–metal bonds in GaSe and InSe had the right sign and were 33% too small, but are too few for a test. No shift at a vacancy or a hydride was checked.", "series": "XPS shifts: single H atoms in oxygen vacancies in amorphous In–Ga–Zn oxide (In:Ga:Zn = 1:3:6)", "cell": {"name": "cell 7, site 73", "atoms_with_no_defect": "In7 Ga21 Zn42 O84", "side_Å": 12.59, "film's_density_g/cm³": 5.44}, "charge": "+1", "hydrogen_is": "H on metal", "metals_about_the_vacant_site_in_the_perfect_film": "Zn4", "atoms_within_4_Å_of_the_defect_or_described_below,_by_their_numbers_in_this_cell,_xyz_in_Å": "the vacant site: 0.17 0.63 -0.34; H 153: 0.00 0.00 0.00; Zn 38: 0.70 0.20 1.49; Zn 66: 0.85 -1.19 -0.82; O 138: 2.16 1.63 1.21; O 113: -2.04 -1.13 -1.50; Zn 56: 2.09 2.75 -0.41; Zn 64: -2.65 0.66 -1.01; O 119: 2.69 -0.69 -1.06; O 117: -0.46 0.68 2.90; O 126: 0.76 -2.92 0.12; O 110: -2.44 1.80 0.66; O 135: 2.18 -1.14 1.93; Zn 36: 3.23 0.08 0.61; O 125: -0.30 1.46 -3.48; Ga 18: -2.20 0.95 2.30; O 107: 0.54 -2.25 -2.43; O 70: 2.31 2.32 -2.36; Zn 46: 3.10 0.46 -2.48; Ga 10: -1.23 -2.12 -2.84; O 95: -2.69 2.22 -2.17; O 86: 1.17 4.19 0.39; O 121: -0.72 -2.58 2.65; Ga 20: 2.12 -2.92 1.34; Ga 14: -1.29 2.96 -3.18", "atoms": [{"line": "O 1s of atom 138", "is": "the most changed O within 4 Å", "neighbours_(and_how_many_O_each_metal_has)": "Ga at 1.90 Å (4 O), Zn at 1.97 Å (4 O), Zn at 1.98 Å (4 O), Zn at 2.06 Å (3 O)", "from_the_defect_Å": 2.71, "in_the_perfect_film": "Ga at 1.87 Å (4 O), Zn at 1.96 Å (4 O), Zn at 2.03 Å (4 O), Zn at 2.04 Å (4 O)", "moved_from_there_Å": 0.08, "initial-state_shift_in_r²SCAN_eV": 0.64, "of_which_the_change_from_the_perfect_film_eV": 0.37, "shift_with_the_hole_eV": {"r²SCAN": 0.62, "LAK": 0.62, "HSE06": 0.64}}, {"line": "Zn 2p of atom 38", "is": "the nearest metal to an H on metal", "neighbours": "O at 1.89, 2.04 and 2.06 Å; H at 1.66 Å; nearest metal Zn at 2.68 Å", "from_the_defect_Å": 1.66, "in_the_perfect_film": "O at 1.90, 1.98, 2.03 and 2.04 Å; nearest metal Zn at 2.69 Å", "moved_from_there_Å": 0.11, "initial-state_shift_in_r²SCAN_eV": 0.96, "of_which_the_change_from_the_perfect_film_eV": 0.51, "shift_with_the_hole_eV": {"r²SCAN": 0.7, "LAK": 0.68, "HSE06": 0.69}}], "other_atoms_within_4_Å": {"columns": "the atom (and its neighbours), its distance from the defect in Å, its initial-state shift in r²SCAN, and the change in that from the perfect film, in eV", "rows": ["Zn 66 (3 O and 1 H, was 4 O) 1.68 0.40 0.63", "O 113 (Ga2Zn) 2.78 0.32 0.04", "Zn 56 (4 O) 2.86 0.54 0.28", "Zn 64 (4 O) 2.90 0.76 0.44", "O 119 (Zn3) 2.93 -0.36 0.11", "O 117 (GaZn2, was GaZn3) 3.02 0.49 -0.24", "O 126 (Ga2Zn) 3.02 -0.13 -0.04", "O 110 (Ga2Zn) 3.03 0.67 0.22", "O 135 (GaZn3) 3.12 0.52 0.09", "Zn 36 (4 O) 3.24 0.45 0.15", "O 125 (GaZn2) 3.29 -0.35 -0.10", "Ga 18 (4 O) 3.32 0.30 -0.03", "O 107 (GaZn2) 3.35 0.16 0.10", "O 70 (GaZn3) 3.39 0.42 0.06", "Zn 46 (4 O) 3.63 0.01 0.01", "Ga 10 (4 O) 3.75 0.29 0.02", "O 95 (Ga2Zn) 3.75 0.49 0.07", "O 86 (InZn2) 3.76 -0.33 0.04", "O 121 (GaZn2) 3.77 -0.15 0.11", "Ga 20 (4 O) 3.86 -0.08 0.05", "Ga 14 (4 O) 3.96 -0.27 0.00"]}, "initial-state_shifts_in_r²SCAN_of_the_cell's_83_O": {"mean_change_from_the_perfect_film_of_the_13_within_4_Å_eV": 0.07, "greatest_eV": {"here": 0.67, "at_the_same_sites_in_the_perfect_film": 0.74}, "number_over_+0.8_eV": {"here": 0, "at_the_same_sites_in_the_perfect_film": 0}}, "rough_addition_to_the_shifts_beside_the_defect_if_it_were_alone,_with_no_background_or_free_carriers,_as_a_point_charge_in_the_film's_calculated_static_permittivity_eV": 0.23, "mean_seconds_for_one_hole_on_16_vCPUs,_with_the_last_two_starting_from_r²SCAN's_orbitals": {"the start in PBEsol": 238, "r²SCAN": 350, "LAK": 374, "HSE06": 2487}, "run_times": ["r²SCAN ground state, with core levels and field gradients, in VASP, 2 runs (154 atoms): 504 to 577 s each on 16 vCPUs (AMD EPYC).", "single points with a core hole in r²SCAN, then LAK, then HSE06, in VASP, 2 runs (154 atoms): 3,342 to 3,560 s each on 16 vCPUs (AMD EPYC, Intel Xeon).", "LAK ground state, with core levels and field gradients, in VASP (154 atoms): 726 s on 16 vCPUs (AMD EPYC).", "HSE06 ground state, with core levels and field gradients, in VASP (154 atoms): 3,039 s on 16 vCPUs (AMD EPYC)."]}